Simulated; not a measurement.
{"formula": "La2ZrNi9", "space_group": "R-3m", "property": "electric field gradients and quadrupole couplings", "method": {"name": "r²SCAN", "program": "our DFT code", "known_error": "In our tests on 74 crystals, 83 quadrupole couplings of various elements lay typically 10% from the measured ones, and within 25% four times in five, though small ones can be far off."}, "notes": ["The gradients are for atoms at rest. Vzz is the tensor's principal value of largest size. A coupling is the size of eQVzz/h, for the isotope's tabulated quadrupole moment Q (Stone, IAEA, INDC(NDS)-0833, 2021). A site's number counts its element's sites in the structure's order."], "caution": "Some of these results are doubtful; see the notes after them.", "structure": {"cell": {"a": 4.864, "c": 25.154}, "sites": [["La", "6c", 0, 0, 0.1363], ["Zr", "3a", 0, 0, 0], ["Ni", "3b", 0, 0, 0.5], ["Ni", "6c", 0, 0, 0.3329], ["Ni", "18h", 0.166, 0.834, 0.4108]], "relaxed_in": "r²SCAN", "starting_structure": "a calculated one from the Alexandria database"}, "values": {"sites": {"La": {"Vzz_1e21_V_per_m2": -6.96, "asymmetry": 0.0, "Vzz_axis": "along c", "isotope": "139La", "quadrupole_coupling_size_MHz": 34.7, "highest_NQR_line_MHz": 7.43}, "Zr": {"Vzz_1e21_V_per_m2": 10.3, "asymmetry": 0.0, "isotope": "91Zr", "quadrupole_coupling_size_MHz": 43.7, "highest_NQR_line_MHz": 13.1}, "Ni1": {"Vzz_1e21_V_per_m2": -5.39, "asymmetry": 0.0, "isotope": "61Ni", "quadrupole_coupling_size_MHz": 21.1, "highest_NQR_line_MHz": 10.6}, "Ni2": {"Vzz_1e21_V_per_m2": 0.43, "asymmetry": 0.0, "isotope": "61Ni", "quadrupole_coupling_size_MHz": 1.68, "highest_NQR_line_MHz": 0.839}, "Ni3": {"Vzz_1e21_V_per_m2": -4.02, "asymmetry": 0.64, "isotope": "61Ni", "quadrupole_coupling_size_MHz": 15.8, "highest_NQR_line_MHz": 8.4}}}, "ground_state": {"method": "r²SCAN", "program": "our DFT code", "energy_above_hull_meV_per_atom": 73, "magnetic_order": "none"}, "notes_on_the_results": {"notes": ["The gradient at Ni1, Ni2 and Ni3 is less sure than the known error says. In our repeats of gradients over 0.3 × 10²¹ V/m² that passed our other checks, our DFT code's and VASP's sizes differed by over a quarter at 17 of 48 sites of Ni and 12 of 44 of Ir, against 4% of all others.", "At Zr, Ni1, Ni2 and Ni3, a coarser mesh of k-points may change the gradient by up to a quarter, or by 0.04 × 10²¹ V/m² where it is small."]}, "run_times": {"this_property": ["Our DFT code, r²SCAN single point with electric field gradients (12 atoms, 1,323 k-points): 11 s on 16 vCPUs (AMD EPYC).", "Our DFT code, r²SCAN single point with electric field gradients (12 atoms, 500 k-points): 41 s on 4 vCPUs (Intel Xeon).", "Together these used 5.7 vCPU-minutes."]}}